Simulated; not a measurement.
{"material": "amorphous SiO₂/largely crystalline HfO₂ with an oxide layer of 75% V and 25% Nb", "family": "dipole layers between amorphous silica and largely crystalline hafnia", "design": {"dopant": "V", "codopant": "Nb", "share": 25}, "added_cations_1e14_per_cm2": {"Nb": 1.81, "V": 5.44}, "method": "Learned potentials made this structure. NEP89 quenched the two films, and PET-MAD relaxed them, and then, with every mass set to 25 u, melted the middle of the stack at 5000 K, held it at 3200 K for 4.5 ps, cooled it to 1400 K in 9 ps and then to 100 K, and relaxed it. r²SCAN at 500 eV (PAW, Γ point, dipole correction) then relaxed it for up to 12 steps, towards 0.12 eV/Å. Atoms tagged 0 stayed where the potentials put them, and those tagged 2 moved as one body. The undoped stacks' and crystalline oxides' values were calculated beforehand in the DFT code, with the same PAW files. A threshold shift is the vacuum step of a blank, which is the same stack with a layer of HfO₂, less this stack's.", "check_against_measurements": "This method missed its check: for six elements, differences between mean shifts were 0.32 V off, where 0.25 was allowed and predicting no change gives 0.44. That supports a large change's direction, and not its size. The other quantities are unchecked. No measured shift was compared for Nb. No measured shift was compared for V.", "limits": "There is no silicon channel, gate metal or fixed charge, and the layer was put at the interface by hand. The potentials have no explicit long-range electrostatics. PET-MAD's energies favour large dipoles more than r²SCAN's do, so it probably exaggerates differences between layers. The slab's free faces can set its gap. The melt's height is fixed by an assumed volume for each oxide, which the added thickness mostly repeats.", "note": "This is one small glass. Its step scatters from glass to glass by 0.6 to 1.2 V, depending on the layer, so only the mean of many is a prediction. A state's shares are as the DFT code divides it among the atoms, and another division would give other shares.", "zero_of_the_shifts": "The blank only adds HfO₂ to HfO₂, which should shift nothing, yet its vacuum step lies 0.26 ± 0.05 V from that of the stack with no layer, for an unknown cause. So the zero of these shifts is unsure by about that much, and those from the blank were mostly more negative than the measured ones.", "threshold_shift_of_all_cells_V": {"mean": -0.271, "standard_error": 0.072, "cells": 125, "mean_from_the_stack_with_no_layer": -0.012}, "r2SCAN": {"vacuum_step_hafnia_less_silica_eV": -1.701, "slab_gap_eV": 2.298, "highest_filled_state_shares": {"O": 0.95, "Si": 0.0, "Hf": 0.04, "Nb": 0.0, "V": 0.01}, "lowest_empty_state_shares": {"O": 0.21, "Si": 0.0, "Hf": 0.03, "Nb": 0.0, "V": 0.76}, "threshold_shift_V": 0.112, "largest_force_left_eV_per_angstrom": 0.109, "dopants": {"Nb": {"effective_coordination_number": 3.88, "oxygen_bond_angstrom": 1.862, "share_of_its_oxygens_on_Si": 0.12, "share_of_its_oxygens_on_Hf": 0.25}, "V": {"effective_coordination_number": 3.87, "oxygen_bond_angstrom": 1.73, "share_of_its_oxygens_on_Si": 0.2, "share_of_its_oxygens_on_Hf": 0.56}}, "Si_O_Si_bridges": 44, "oxygens_on_one_Si": 8, "O_O_bonds": 0}, "structure_from_the_learned_potentials": {"cell_angstrom": [10.5, 10.5, 30.0], "elements": "O Si O O Si O O O O O O O Si Si O O Si Si O O Si O O O O O O Si Si O Si Si O Si Si Si O Si O O O Si Si O O O O O Si Si O O Si Si O O O O O O Si O O O O Si O O O O Si O O O O Hf O O Hf O O O O O O O Hf O O O O O O Hf O O O O Hf O O O Hf Hf O O Hf Hf O O O O O O O O Hf O Hf O Hf Hf O Hf O Hf O Hf O Hf Hf O Hf O O Hf O Hf Hf O O Hf O Hf Nb O V Nb V O O O O O O O O V O V O O O O O O V O O O V O", "tags": "1110101000100111000001001001111110110001010111110001001000010100101100101222221122111122212121221122121111222111111212221222212121112121222112111111111111111111111111111111", "positions_angstrom": [[2.039, 5.622, 10.219], [1.752, 6.905, 11.24], [10.342, 1.598, 10.463], [10.174, 3.996, 5.282], [6.368, 1.645, 11.769], [6.128, 1.006, 5.76], [5.78, 1.735, 10.25], [4.032, 7.667, 8.383], [0.287, 7.834, 7.598], [8.171, 8.088, 7.947], [5.837, 0.25, 12.362], [9.475, 1.37, 5.673], [5.433, 10.312, 6.654], [2.922, 4.367, 9.57], [9.756, 8.356, 9.864], [9.489, 10.021, 11.661], [9.619, 8.668, 8.348], [2.504, 10.096, 6.916], [2.319, 4.42, 5.66], [2.261, 8.677, 6.114], [0.765, 8.012, 6.053], [6.878, 6.888, 10.069], [1.303, 0.606, 6.543], [10.314, 9.224, 5.443], [8.246, 7.822, 12.074], [5.412, 8.695, 6.337], [7.575, 3.194, 5.584], [4.375, 3.711, 12.097], [4.763, 9.554, 12.02], [4.212, 4.223, 10.563], [6.811, 7.18, 11.686], [8.974, 0.862, 10.9], [10.082, 4.162, 9.909], [4.936, 7.294, 7.079], [7.035, 5.528, 14.212], [0.525, 3.041, 10.578], [6.409, 2.52, 7.886], [6.594, 1.3, 8.947], [6.242, 6.45, 7.526], [1.94, 3.076, 9.783], [8.523, 5.543, 8.506], [9.597, 8.41, 11.45], [10.264, 0.127, 6.327], [8.043, 0.791, 9.547], [0.655, 3.355, 12.179], [3.541, 9.813, 13.04], [6.647, 5.882, 12.671], [5.588, 8.148, 12.114], [9.132, 2.937, 5.99], [0.816, 5.0, 5.914], [6.099, 10.469, 8.137], [2.279, 8.134, 10.376], [6.217, 2.586, 6.261], [9.75, 4.507, 8.38], [2.541, 6.74, 12.639], [9.269, 3.171, 7.594], [0.504, 5.069, 7.512], [4.152, 6.164, 6.203], [0.719, 6.55, 5.35], [4.369, 9.588, 10.418], [3.755, 4.588, 6.433], [4.091, 4.822, 13.204], [2.544, 9.824, 8.508], [3.454, 4.271, 7.997], [0.29, 7.367, 11.835], [7.463, 6.754, 8.519], [5.778, 2.99, 12.426], [7.989, 1.704, 11.897], [3.888, 0.28, 6.513], [4.923, 3.544, 5.935], [3.379, 8.786, 9.419], [9.679, 10.195, 7.79], [1.516, 0.596, 20.686], [2.764, 2.45, 22.698], [0.039, 2.441, 22.893], [4.169, 7.691, 23.188], [2.797, 0.693, 24.649], [8.048, 0.693, 24.649], [2.361, 2.404, 20.549], [3.167, 1.782, 18.801], [0.032, 5.938, 22.897], [8.042, 4.192, 24.664], [4.205, 6.036, 19.201], [0.378, 4.369, 17.4], [3.68, 9.425, 19.24], [5.34, 3.647, 17.331], [9.415, 4.188, 23.188], [2.792, 4.19, 24.659], [0.358, 0.686, 24.708], [3.464, 6.44, 15.194], [2.756, 5.936, 22.701], [9.083, 6.098, 16.603], [8.006, 5.936, 22.703], [8.154, 5.975, 20.52], [8.015, 2.452, 22.703], [0.039, 9.436, 22.889], [6.273, 9.768, 19.736], [3.961, 4.057, 20.867], [1.506, 2.441, 24.28], [8.045, 7.689, 24.654], [3.825, 7.698, 21.126], [5.604, 7.696, 24.718], [5.174, 7.902, 19.581], [3.371, 0.28, 14.843], [6.88, 5.943, 18.686], [6.787, 4.43, 20.754], [4.168, 4.192, 23.188], [6.757, 2.444, 24.285], [5.285, 9.441, 22.896], [5.438, 0.45, 17.348], [8.697, 0.696, 20.863], [0.719, 7.275, 17.569], [9.285, 7.717, 21.123], [0.737, 9.38, 19.09], [9.222, 0.365, 14.458], [0.354, 7.689, 24.713], [5.478, 4.386, 19.267], [5.608, 0.692, 24.711], [9.42, 7.687, 23.185], [5.601, 4.192, 24.717], [8.055, 9.262, 20.528], [4.174, 0.694, 23.184], [2.793, 7.689, 24.656], [6.752, 5.941, 24.288], [5.29, 2.445, 22.895], [7.96, 2.623, 20.556], [5.282, 5.944, 22.902], [2.255, 9.247, 20.622], [2.763, 9.44, 22.7], [2.737, 5.826, 20.605], [1.304, 0.596, 18.152], [9.256, 4.153, 21.11], [1.505, 9.436, 24.28], [1.413, 7.345, 20.259], [8.015, 9.439, 22.701], [4.878, 0.76, 19.323], [0.351, 4.188, 24.714], [9.425, 0.688, 23.183], [6.755, 9.441, 24.282], [2.34, 0.124, 16.53], [6.156, 2.318, 19.597], [1.501, 5.936, 24.285], [6.75, 7.552, 20.774], [7.532, 7.195, 17.107], [9.088, 1.437, 15.771], [8.614, 5.114, 14.206], [0.024, 7.602, 18.928], [10.036, 4.973, 15.469], [1.823, 2.677, 13.327], [4.046, 0.889, 21.127], [6.779, 6.644, 15.343], [4.904, 9.458, 15.206], [8.823, 3.294, 18.787], [8.742, 8.232, 18.692], [10.074, 0.771, 17.23], [7.49, 9.211, 16.371], [0.703, 2.376, 19.146], [10.41, 3.992, 18.94], [4.5, 1.957, 15.135], [2.726, 5.685, 14.037], [7.2, 2.007, 15.997], [1.641, 1.172, 14.026], [0.884, 5.869, 14.651], [5.56, 8.036, 17.566], [2.177, 3.801, 14.501], [6.208, 4.198, 14.785], [5.754, 2.922, 15.839], [9.968, 3.044, 15.268], [3.238, 2.52, 12.336], [1.44, 4.37, 20.209], [5.836, 9.499, 16.59], [9.856, 5.869, 19.304]]}, "structure_after_r2SCAN": {"cell_angstrom": [10.5, 10.5, 30.0], "elements": "O Si O O Si O O O O O O O Si Si O O Si Si O O Si O O O O O O Si Si O Si Si O Si Si Si O Si O O O Si Si O O O O O Si Si O O Si Si O O O O O O Si O O O O Si O O O O Si O O O O Hf O O Hf O O O O O O O Hf O O O O O O Hf O O O O Hf O O O Hf Hf O O Hf Hf O O O O O O O O Hf O Hf O Hf Hf O Hf O Hf O Hf O Hf Hf O Hf O O Hf O Hf Hf O O Hf O Hf Nb O V Nb V O O O O O O O O V O V O O O O O O V O O O V O", "tags": "1110101000100111000001001001111110110001010111110001001000010100101100101222221122111122212121221122121111222111111212221222212121112121222112111111111111111111111111111111", "positions_angstrom": [[2.061, 5.629, 10.184], [1.816, 6.912, 11.202], [10.354, 1.622, 10.441], [10.174, 3.996, 5.282], [6.378, 1.577, 11.747], [6.128, 1.006, 5.76], [5.758, 1.672, 10.246], [4.032, 7.667, 8.383], [0.287, 7.834, 7.598], [8.171, 8.088, 7.947], [5.861, 0.172, 12.341], [9.475, 1.37, 5.673], [5.433, 10.312, 6.654], [2.953, 4.368, 9.571], [9.784, 8.279, 9.85], [9.543, 10.014, 11.573], [9.619, 8.668, 8.348], [2.504, 10.096, 6.916], [2.319, 4.42, 5.66], [2.261, 8.677, 6.114], [0.765, 8.012, 6.053], [6.916, 6.886, 10.056], [1.303, 0.606, 6.543], [10.314, 9.224, 5.443], [8.338, 7.814, 12.077], [5.412, 8.695, 6.337], [7.575, 3.194, 5.584], [4.442, 3.73, 12.108], [4.868, 9.406, 11.977], [4.241, 4.256, 10.582], [6.948, 7.104, 11.669], [9.002, 0.863, 10.859], [10.127, 4.168, 9.91], [4.936, 7.294, 7.079], [7.516, 5.306, 13.992], [0.568, 3.045, 10.594], [6.409, 2.52, 7.886], [6.594, 1.3, 8.947], [6.242, 6.45, 7.526], [1.989, 3.072, 9.809], [8.523, 5.543, 8.506], [9.682, 8.401, 11.435], [10.264, 0.127, 6.327], [8.057, 0.821, 9.52], [0.745, 3.287, 12.201], [3.638, 9.598, 12.996], [6.941, 5.716, 12.53], [5.701, 8.018, 12.128], [9.132, 2.937, 5.99], [0.816, 5.0, 5.914], [6.099, 10.469, 8.137], [2.266, 8.161, 10.335], [6.217, 2.586, 6.261], [9.75, 4.507, 8.38], [2.756, 6.749, 12.503], [9.269, 3.171, 7.594], [0.504, 5.069, 7.512], [4.152, 6.164, 6.203], [0.719, 6.55, 5.35], [4.458, 9.476, 10.394], [3.755, 4.588, 6.433], [4.305, 4.841, 13.25], [2.544, 9.824, 8.508], [3.454, 4.271, 7.997], [0.386, 7.38, 11.856], [7.463, 6.754, 8.519], [5.81, 2.931, 12.386], [7.999, 1.64, 11.894], [3.888, 0.28, 6.513], [4.923, 3.544, 5.935], [3.389, 8.781, 9.398], [9.679, 10.195, 7.79], [2.159, 0.292, 20.308], [3.385, 2.14, 22.409], [0.66, 2.132, 22.604], [4.79, 7.382, 22.899], [3.418, 0.383, 24.36], [8.669, 0.384, 24.36], [2.985, 2.139, 20.257], [3.811, 1.549, 18.541], [0.653, 5.628, 22.608], [8.663, 3.883, 24.375], [4.819, 5.73, 18.926], [0.938, 4.055, 17.08], [4.302, 9.119, 18.972], [5.983, 3.359, 17.115], [10.036, 3.879, 22.899], [3.414, 3.88, 24.37], [0.979, 0.377, 24.419], [3.697, 6.65, 15.08], [3.377, 5.626, 22.412], [9.514, 5.642, 16.394], [8.627, 5.626, 22.414], [8.758, 5.678, 20.245], [8.636, 2.142, 22.414], [0.66, 9.127, 22.6], [6.895, 9.469, 19.461], [4.58, 3.757, 20.605], [2.127, 2.131, 23.992], [8.666, 7.38, 24.365], [4.447, 7.392, 20.84], [6.225, 7.386, 24.429], [5.808, 7.59, 19.303], [3.792, 0.12, 14.714], [7.437, 5.716, 18.463], [7.419, 4.117, 20.483], [4.79, 3.883, 22.899], [7.378, 2.134, 23.996], [5.906, 9.131, 22.607], [6.056, 0.167, 17.09], [9.34, 0.392, 20.589], [1.24, 7.0, 17.252], [9.914, 7.41, 20.826], [1.281, 9.061, 18.858], [9.801, 0.006, 14.266], [0.975, 7.38, 24.424], [6.085, 4.088, 19.029], [6.229, 0.383, 24.422], [10.041, 7.378, 22.896], [6.222, 3.883, 24.428], [8.67, 8.965, 20.243], [4.795, 0.385, 22.895], [3.414, 7.379, 24.366], [7.373, 5.632, 23.999], [5.911, 2.135, 22.606], [8.599, 2.31, 20.262], [5.903, 5.634, 22.613], [2.88, 8.925, 20.332], [3.384, 9.13, 22.411], [3.358, 5.533, 20.316], [1.818, 0.316, 17.979], [9.886, 3.847, 20.821], [2.126, 9.127, 23.991], [2.045, 7.027, 19.923], [8.636, 9.13, 22.412], [5.492, 0.467, 19.054], [0.972, 3.878, 24.425], [10.046, 0.379, 22.894], [7.376, 9.131, 23.993], [2.909, -0.202, 16.413], [6.788, 2.001, 19.352], [2.122, 5.627, 23.996], [7.37, 7.271, 20.532], [8.098, 6.944, 16.862], [9.674, 1.178, 15.487], [9.103, 4.922, 13.904], [0.609, 7.306, 18.649], [10.542, 4.765, 15.157], [1.877, 2.667, 13.458], [4.668, 0.583, 20.853], [7.291, 6.411, 15.131], [5.438, 9.328, 14.9], [9.414, 3.015, 18.486], [9.321, 7.939, 18.407], [10.628, 0.545, 16.98], [8.046, 8.93, 16.059], [1.289, 2.108, 18.912], [11.002, 3.723, 18.636], [5.009, 1.765, 14.991], [2.958, 5.815, 13.978], [7.775, 1.703, 15.7], [2.042, 1.149, 14.163], [1.149, 6.053, 14.497], [6.134, 7.782, 17.276], [2.283, 3.934, 14.505], [6.758, 3.948, 14.569], [6.338, 2.652, 15.607], [10.494, 2.786, 14.831], [3.262, 2.613, 12.413], [2.072, 4.103, 19.876], [6.39, 9.237, 16.268], [10.442, 5.566, 19.013]]}, "run_times": ["melt and quench of 2 cells with the learned potential PET-MAD, 64 runs (172 atoms): 3,737 to 7,446 s each on 4 vCPUs (AMD EPYC, Intel Xeon).", "r²SCAN relaxation, 128 runs (172 atoms): 113 to 1,363 s each on 16 vCPUs (AMD EPYC, Intel Xeon).", "HSE06 single point, 4 runs (172 atoms): 660 to 1,230 s each on 16 vCPUs (AMD EPYC, Intel Xeon)."]}